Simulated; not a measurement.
{"formula": "Ag4Bi2O5", "space_group": "Pnna", "property": "lattice thermal conductivity", "of": {"temperature_K": 300}, "method": {"name": "the phonons' Boltzmann equation with three-phonon, four-phonon and isotope scattering, and wave-like tunnelling between branches, on forces from r²SCAN", "program": "The DFT code, phono3py 4.13 and FourPhonon 1.3, with our own scripts for the force constants", "known_error": "In our test of r²SCAN near 300 K on 7 crystals with such strongly damped phonons, it was typically a factor of 1.4 from the measured value, and mostly too low."}, "notes": ["The conductivity is a mean over directions, for the perfect lattice as it is at 0 K, whether or not that survives to this temperature.", "The force constants were fitted to the forces in 36 randomly displaced supercells, with Born charges found by perturbation theory with r²SCAN.", "The strongest bonds set the cubic forces' share, which says little of a loosely held atom.", "The carriers' medians are weighted by the heat that each mode carries, and that of the free path needn't be the product of the other two. These medians follow whichever modes still carry the heat, so more scattering can raise them.", "Branches are counted from the lowest at each wavevector.", "The phonons' mesh has 105 wavevectors, and a listed mode's share of the heat is that of all its equivalent wavevectors together. The modes nearest Γ also stand for the longer waves that the mesh misses, so their shares, and those of the lowest frequencies, depend on the mesh. The four-phonon rates are sampled at random, so the lifetime and share of a mode that is scattered mostly that way can be far off.", "Tunnelling between branches is in the conductivity, and is left out of the shares of the heat and of the medians.", "An element's sites are numbered in the order in which the structure lists them.", "Wavevectors q are in the reciprocal axes of the conventional cell.", "The vibrations are calculated without spin–orbit coupling, which can shift them with such heavy atoms.", "The remaining notes are on the crystal's structure and ground state.", "r²SCAN puts Cu's and Ag's filled d levels too high, so such a compound's gap is typically 0.8 to 1.5 eV too narrow, and can close."], "caution": "Some of these results are doubtful; see the notes after them.", "structure": {"cell": {"a": 14.286, "b": 5.836, "c": 8.73}, "sites": [["Ag", "4c", 0.25, 0, 0.0632], ["Ag", "4d", 0.748, 0.25, 0.25], ["Ag", "8e", 0.0795, 0.511, 0.6427], ["Bi", "8e", 0.1114, 0.5039, 0.0845], ["O", "4c", 0.25, 0, 0.563], ["O", "8e", 0.0444, 0.0536, 0.6271], ["O", "8e", 0.115, 0.6359, 0.4185]], "relaxed_in": "r²SCAN", "starting_structure": "a measured one from the Crystallography Open Database"}, "values": {"conductivity_W_per_m_K": 0.9, "conductivity_by_axis_W_per_m_K": {"a": 1.2, "b": 0.77, "c": 0.78}, "isotopically_pure_conductivity_W_per_m_K": 0.91, "conductivity_in_100_nm_grains_W_per_m_K": 0.82, "conductivity_by_axis_within_one_100_nm_grain_W_per_m_K": {"a": 1.1, "b": 0.7, "c": 0.71}, "frequency_below_which_heat_is_carried_in_100_nm_grains_cm-1": {"50%": 30, "90%": 314}, "percent_of_heat_by_the_lowest_three_branches_in_100_nm_grains": 44, "lattice_thermal_diffusivity_mm2_per_s": 0.41, "isochoric_heat_capacity_MJ_per_m3_K": 2.19, "heat_carriers": {"median_free_path_nm": 8.4, "median_speed_km_per_s": 1.4, "median_lifetime_ps": 5.8, "percent_of_heat_capacity_that_carries_half_the_heat": 0.74}, "frequency_below_which_heat_is_carried_cm-1": {"50%": 27, "90%": 302}, "percent_of_heat_by_frequency_cm-1": {"0 to 50": 71, "50 to 100": 10, "100 to 150": 4, "150 to 200": 1, "200 to 250": 1, "250 to 300": 4, "300 to 350": 4, "350 to 400": 2, "over 400": 4}, "percent_of_heat_by_branch": {"1": 17, "2": 20, "3": 12, "4": 3, "5": 13, "6": 1, "7 to 132": 35}, "modes_that_carry_the_most_heat": [{"branch": 5, "at": "q = (1/3, 0, 0)", "equivalent_wavevectors": 2, "frequency_cm-1": 26, "speed_km_per_s": 3.0, "lifetime_ps": 17, "percent_of_heat": 6.3}, {"branch": 3, "at": "q = (0, 0, 1/5)", "equivalent_wavevectors": 2, "frequency_cm-1": 20, "speed_km_per_s": 2.3, "lifetime_ps": 19, "percent_of_heat": 3.5}, {"branch": 1, "at": "q = (0, 1/7, 0)", "equivalent_wavevectors": 2, "frequency_cm-1": 12, "speed_km_per_s": 1.5, "lifetime_ps": 38, "percent_of_heat": 3.3}, {"branch": 2, "at": "q = (1/3, 1/7, 1/5)", "equivalent_wavevectors": 8, "frequency_cm-1": 21, "speed_km_per_s": 1.4, "lifetime_ps": 14, "percent_of_heat": 3.2}, {"branch": 2, "at": "q = (0, 0, 1/5)", "equivalent_wavevectors": 2, "frequency_cm-1": 11, "speed_km_per_s": 1.4, "lifetime_ps": 39, "percent_of_heat": 3.0}, {"branch": 2, "at": "q = (1/3, 0, 1/5)", "equivalent_wavevectors": 4, "frequency_cm-1": 17, "speed_km_per_s": 1.4, "lifetime_ps": 18, "percent_of_heat": 2.5}, {"branch": 3, "at": "q = (0, 1/7, 0)", "equivalent_wavevectors": 2, "frequency_cm-1": 20, "speed_km_per_s": 2.4, "lifetime_ps": 11, "percent_of_heat": 2.5}, {"branch": 1, "at": "q = (1/3, 1/7, 0)", "equivalent_wavevectors": 4, "frequency_cm-1": 15, "speed_km_per_s": 1.4, "lifetime_ps": 18, "percent_of_heat": 2.4}], "heat_capacity_weighted_anharmonic_linewidth_percent_of_frequency": 5.7, "cubic_forces_at_classical_thermal_displacements_percent_of_harmonic": 21, "four_phonon_percent_of_heat_carrying_phonons_scattering": 17, "tunnelling_percent_of_conductivity": 43}, "ground_state": {"method": "r²SCAN", "program": "dft", "energy_above_hull_meV_per_atom": 6, "magnetic_order": "none"}, "notes_on_the_results": {"notes": ["The conductivity would be 14% higher without four-phonon scattering, and unchanged in the relaxation-time approximation.", "Our own correction for the longest sound waves, which phono3py's mesh samples poorly, gives 10% of the conductivity.", "The grains' walls are taken to scatter every phonon. The conductivity in grains includes 0.39 W/(m K) of tunnelling, which was calculated again with the walls' scattering added to the modes' widths. The values by axis within one grain include tunnelling.", "Tunnelling isn't calculated again for the mean values without four-phonon scattering and with one isotope of each element, but is held at 0.39 W/(m K).", "By the fitted force constants, the lowest optical mode at Γ is 26 cm⁻¹, moving the atoms mostly along b, with 65% of its kinetic energy on Ag (24% on Ag2 and 23% on Ag3) and 27% on Bi; and the lowest mode of the waves that double the cell, at q = (1/2, 0, 0), is 14 cm⁻¹, moving the atoms mostly along c, with 46% of its kinetic energy on Ag (23% on Ag3 and 13% on Ag2) and 45% on Bi. Under 40 cm⁻¹ the fit can be off by tens of cm⁻¹, and can hide a weak instability. A mode can be low because its atoms are heavy, so these shares needn't show which atom is held most loosely.", "At 300 K its phonons are strongly damped. Heat then also shifts their frequencies, which is left out, and can change the value by a third or more.", "A separate calculation of its harmonic spectrum, by frozen waves, found no imaginary mode at its own wavevectors."]}, "run_times": {"this_property": ["Drawing of randomly displaced supercells: 3 s on 4 vCPUs (AMD EPYC).", "r²SCAN single point, 40 runs: from 18 s (176 atoms, 1 k-point) to 80 s (132 atoms, 2×2×2 k-mesh) on 16 vCPUs (AMD EPYC), summing to 27 min.", "r²SCAN DFPT permittivity and Born charges with their ground state (44 atoms, 24 k-points, further k-points of its own for the field's response): 2.5 min on 16 vCPUs (AMD EPYC).", "phono3py and FourPhonon, phonon Boltzmann transport with three-phonon scattering and randomly sampled four-phonon processes, after a fit of force constants to given forces (44 atoms, 105 three-phonon q-points): 9.2 min on 16 vCPUs (AMD EPYC).", "Together these used 10 vCPU-hours."]}}